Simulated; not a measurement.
{"formula": "YTe", "space_group": "Fm-3m", "property": "vacancy", "of": {"defect": "Y vacancy", "charge": 0}, "method": {"name": "r²SCAN+rVV10 supercell, relaxed in a fixed cell", "program": "dft", "known_error": "In 25 pure metals the vacancy's energy was 0.3 eV from the measured one on average and up to 1.1 eV off; no alloy or metallic compound was checked, and of magnetic compounds only two oxides, whose O vacancies were 0.3 and 0.9 eV too high."}, "notes": ["It is in a supercell of 54 atoms that repeats every 13.0 Å.", "Its cell was run without spin, so no moment was looked for.", "In the compound the chemical potential of Y is at most its element's, and wherever it is lower, the vacancy costs less by as much.", "The values leave out spin–orbit coupling.", "The remaining notes are on the crystal's structure and ground state.", "A real form can lie above another if it is made at high pressure or temperature. DFT can also misrank two forms, as r²SCAN puts rutile above anatase, and hcp Co above bcc."], "caution": "Some of these results are doubtful; see the notes after them.", "values": {"formation_energy_with_its_atom_put_in_its_element_eV": 0.22, "the_same_with_no_atom_moved_eV": 0.28, "element_as": "hcp Y (space group P6_3/mmc, ferromagnetic in r²SCAN+rVV10, unlike the real metal; the moments lower that metal by about 40 meV per Y atom)", "change_of_net_moment_muB": null}, "structure": {"cell": {"a": 6.138}, "sites": [["Y", "4a", 0, 0, 0], ["Te", "4b", 0.5, 0.5, 0.5]], "relaxed_in": "r²SCAN+rVV10", "starting_structure": "a measured one from the Crystallography Open Database"}, "ground_state": {"method": "r²SCAN+rVV10", "program": "dft", "energy_above_hull_meV_per_atom": 35, "magnetic_order": "none"}, "notes_on_the_results": {"notes": ["The energy with no atom moved is rough, since it adds the gain by relaxing as found on the relaxation's coarser k-points.", "Relaxing moves the nearest atoms: 6 Te by 0.08 Å inwards.", "The final run's finer k-points raised the vacancy's energy by 0.09 eV, which is included. A learned potential (PET-OMat) gave DFT its first guess, and found no other low minimum by pushing the atoms around this vacancy.", "The remaining notes are on the crystal's structure and ground state.", "The crystal lies 35 meV per atom above another structure of this formula, one built by analogy with a form of ScTe, in space group P6_3/mmc."]}, "run_times": {"this_property": ["The learned potential PET-OMat, relaxations of a supercell with a vacancy (53 atoms, 1 defect position): 42 s on 16 vCPUs (AMD EPYC).", "r²SCAN+rVV10 relaxation in a fixed cell, 2 runs (2×2×2 k-mesh, 4 steps): 18 s (53 atoms) and 18 s (54 atoms) on 16 vCPUs (Intel Xeon).", "r²SCAN+rVV10 single point, 3 runs: from 5 s (2 atoms, 6×6×6 k-mesh) to 53 s (53 atoms, 2×2×2 k-mesh) on 4 vCPUs (Intel Xeon), summing to 67 s.", "r²SCAN+rVV10 single point (53 atoms, 5×5×5 k-mesh): 27 s on 16 vCPUs (AMD EPYC).", "Together these used 32 vCPU-minutes.", "Its runs, timed or not, include those on the perfect crystal, but not any shared ones behind its element's energy."]}}